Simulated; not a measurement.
{"formula": "La3VO6", "space_group": "Cmc2_1", "property": "Bader charges", "method": {"name": "r²SCAN+U (U = 1 eV on V), with Bader's analysis of the density", "program": "our DFT code", "known_error": "In our tests on over 100 crystals, our DFT code's and VASP's mean charges of an element differed by 0.01 e in the median, and by about 0.3 e at most, in perchlorates, where our DFT code's match a calculation with all the electrons."}, "notes": ["A Bader charge is not an oxidation state: in a salt it's usually smaller, and in an alloy it also counts how the atoms share the space.", "Our own script averages the atoms' charges, and gives any maximum of the density on a bond between two like atoms of a non-metal or metalloid to those atoms.", "The remaining notes are on the crystal's structure and ground state.", "In our tests on oxides, the gap in r²SCAN with a U missed measured ones by 0.5 eV on average, and was about as often too wide as too narrow.", "r²SCAN+U can choose the wrong magnetic order, or give one to a crystal that really has none."], "caution": "The crystal's structure or ground state is in some doubt; see the notes after the results.", "structure": {"cell": {"a": 9.417, "b": 11.841, "c": 5.742}, "sites": [["La", "4a", 0, 0.1051, 0], ["La", "8b", 0.1945, 0.3928, 0.0368], ["V", "4a", 0, 0.3074, 0.5739], ["O", "4a", 0, 0.286, 0.2439], ["O", "4a", 0, 0.453, 0.7151], ["O", "8b", 0.1518, 0.2391, 0.7425], ["O", "8b", 0.1593, 0.012, 0.2712]], "relaxed_in": "r²SCAN+U (U = 1 eV on V)", "starting_structure": "a calculated one from the Alexandria database"}, "values": {"mean_charges_e": {"La": 2.13, "V": 1.81, "O": -1.37}, "mean_basin_volumes_Å3": {"La": 18.9, "V": 10.3, "O": 15.5}}, "ground_state": {"method": "r²SCAN+U", "program": "our DFT code", "energy_above_hull_meV_per_atom": 64, "magnetic_order": "ferromagnetic", "kind_of_order_is_decided_in_this_method": false}, "notes_on_the_results": {"notes": ["The remaining notes are on the crystal's structure and ground state.", "The magnetic order is undecided, since the lowest states are too close to rank with confidence.", "The gap depends on the order: in r²SCAN+U and on the same k-points, another state, with opposed spins and no net moment, has a gap that is 0.11 eV wider."]}, "run_times": {"this_property": ["Our DFT code, r²SCAN+U single point with Bader charges (20 atoms, 128 k-points, spin-polarised): 58 s on 16 vCPUs (AMD EPYC)."]}}